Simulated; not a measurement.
{"material": "amorphous Sb₂₄Te₇₆", "family": "chalcogenide glasses", "design": {"Ge": 0, "As": 0, "Sb": 24, "Si": 0, "Ga": 0, "chalcogens": {"Te": 100}}, "nominal_atomic_percent": {"Sb": 24, "Te": 76.0}, "method": "One small cell of this glass, which a learned potential quenched from the melt. r²SCAN-D3 in the DFT code relaxed the atoms without spin, in a cell whose volume the potential had set, and HSE06 was run on the result. A gap lies between a cell's highest filled and lowest empty levels at Γ. The gap without tail states leaves about four orbitals per hundred atoms out of each band. The formation energy is from the elements' crystals, with no correction. The quench is many orders of magnitude faster than any real melt's, and the glass has no hydrogen or pores, so a deposited film may be denser or lighter. This composition may crystallise or unmix when it is really melted. In tests r²SCAN-D3 lowered the potential's resting cells by 20 to 75 meV/atom, so the potential's structures are approximate. No glass with Sb and without Ge was compared with measurements. In such selenides this potential has given Sb four Se at 2.72 Å, where measured Ge–Ga–Sb–Se glasses have three at 2.58 Å, so this network may be its artefact.", "check_against_measurements": "None of these values has been checked against measurements.", "atoms_in_the_cell": {"Sb": 20, "Te": 63}, "shows_crystalline_order": false, "formation_energy_ev_per_atom": 0.035, "r2scan_gap_ev": 0.328, "r2scan_gap_without_tail_states_ev": 0.868, "hse06_gap_ev": 0.415, "hse06_gap_without_tail_states_ev": 1.131, "relaxation": {"converged": true, "steps": 24, "energy_change_ev": -3.98, "largest_force_left_ev_per_angstrom": 0.066}, "structure_from_the_learned_potential": {"cubic_cell_side_angstrom": 14.202, "positions_angstrom": {"Sb": [[12.238, 4.434, 1.844], [9.292, 1.813, 0.791], [8.342, 0.038, 4.2], [5.653, 8.465, 2.504], [2.466, 8.776, 5.226], [7.838, 5.357, 11.701], [11.892, 11.808, 4.862], [3.949, 12.169, 3.528], [6.137, 2.601, 9.362], [13.65, 0.543, 9.775], [3.438, 10.933, 0.097], [11.094, 12.117, 1.043], [4.84, 3.227, 13.918], [3.929, 6.998, 13.146], [4.203, 11.779, 7.371], [5.706, 7.999, 9.449], [9.904, 0.526, 11.197], [2.856, 1.384, 6.866], [13.353, 2.898, 6.755], [11.814, 8.0, 3.493]], "Te": [[11.812, 5.866, 9.984], [8.936, 1.868, 6.266], [0.337, 10.864, 8.484], [10.452, 6.005, 5.694], [11.094, 3.22, 4.27], [3.176, 2.192, 11.852], [13.544, 9.142, 1.242], [13.988, 11.765, 2.463], [8.322, 8.18, 10.689], [7.073, 12.386, 10.652], [13.663, 14.125, 7.036], [0.55, 10.721, 12.814], [12.942, 9.327, 5.753], [9.153, 8.172, 7.082], [13.366, 6.017, 7.192], [6.13, 11.137, 1.397], [8.72, 13.367, 14.078], [2.814, 4.023, 1.706], [4.646, 9.516, 12.142], [8.16, 5.833, 3.948], [13.934, 6.506, 13.767], [6.821, 10.786, 8.393], [3.89, 14.071, 9.128], [11.069, 0.57, 2.962], [7.7, 0.378, 8.451], [11.37, 2.259, 9.383], [10.621, 10.595, 8.785], [10.561, 5.505, 12.62], [11.797, 1.775, 13.109], [4.923, 3.301, 6.856], [5.412, 0.498, 0.626], [2.897, 0.292, 2.282], [13.883, 6.037, 3.451], [1.247, 2.896, 8.849], [0.493, 2.597, 0.519], [5.418, 13.617, 5.452], [5.235, 9.391, 5.249], [6.902, 6.359, 7.234], [7.071, 2.154, 2.756], [9.651, 5.855, 1.494], [12.577, 8.485, 10.316], [0.286, 0.553, 3.486], [13.282, 13.567, 13.304], [1.155, 3.061, 4.657], [3.816, 13.453, 12.705], [8.371, 10.372, 12.559], [10.922, 9.642, 13.767], [8.411, 4.38, 8.839], [11.772, 12.428, 10.772], [1.012, 7.922, 11.691], [7.572, 2.444, 12.382], [1.8, 12.195, 10.605], [4.916, 5.324, 3.377], [1.805, 11.9, 5.432], [4.638, 5.536, 10.687], [0.89, 4.12, 12.411], [2.893, 8.455, 1.852], [9.898, 12.514, 6.923], [3.119, 5.876, 5.456], [2.433, 8.933, 8.231], [1.678, 5.96, 8.512], [9.772, 10.737, 3.265], [6.569, 6.437, 0.033]]}}, "structure_relaxed_by_dft": {"cubic_cell_side_angstrom": 14.202, "positions_angstrom": {"Sb": [[12.049, 4.239, 2.277], [9.303, 2.042, 0.419], [8.539, 0.249, 3.796], [5.679, 8.048, 2.882], [2.264, 8.851, 5.318], [7.7, 5.178, 11.75], [12.45, 11.935, 4.688], [3.825, 12.081, 3.312], [6.112, 2.191, 8.882], [13.663, 0.886, 9.909], [3.589, 10.646, 0.296], [10.959, 12.289, 1.022], [4.751, 2.959, 13.865], [3.968, 6.589, 13.335], [4.2, 11.702, 7.36], [5.557, 7.733, 9.503], [9.835, 0.897, 10.788], [3.477, 0.917, 5.854], [13.812, 3.262, 6.91], [11.72, 8.056, 3.567]], "Te": [[11.698, 5.907, 9.996], [9.406, 1.573, 6.175], [0.208, 11.018, 8.475], [10.438, 6.31, 6.03], [11.368, 3.623, 4.995], [3.024, 1.654, 12.086], [12.914, 9.287, 1.126], [14.168, 11.463, 2.31], [8.168, 7.868, 10.534], [7.51, 12.032, 11.217], [13.956, 0.251, 7.21], [0.443, 10.822, 12.744], [13.125, 9.369, 5.686], [8.928, 8.859, 6.297], [13.72, 6.272, 7.328], [6.322, 10.85, 1.164], [8.732, 13.529, 14.002], [2.767, 3.897, 1.626], [4.095, 9.171, 12.065], [8.302, 5.885, 4.228], [0.173, 6.696, 13.874], [6.392, 10.79, 8.958], [3.751, 0.022, 8.68], [11.047, 0.83, 2.551], [8.027, 0.151, 8.312], [11.459, 2.656, 9.14], [9.926, 10.139, 8.507], [10.5, 5.299, 12.557], [11.749, 2.099, 12.908], [5.634, 2.756, 6.142], [5.494, 0.421, 0.801], [2.907, 0.472, 2.469], [13.838, 6.185, 3.293], [1.734, 3.104, 8.919], [0.401, 2.87, 0.531], [5.645, 13.162, 5.249], [5.14, 9.125, 5.577], [6.336, 5.997, 7.325], [6.971, 2.334, 2.547], [9.756, 5.942, 1.792], [12.131, 8.686, 10.121], [0.229, 1.067, 3.451], [13.031, 13.805, 13.24], [1.521, 3.322, 4.754], [4.095, 13.316, 12.532], [7.442, 9.702, 12.894], [10.183, 9.779, 13.83], [8.135, 4.365, 8.715], [11.933, 12.822, 10.681], [0.5, 8.237, 11.525], [7.418, 2.183, 12.117], [1.774, 12.176, 10.646], [4.821, 5.408, 3.789], [1.856, 11.936, 5.29], [4.554, 5.263, 10.821], [0.689, 4.333, 12.34], [3.034, 8.271, 1.934], [11.247, 12.459, 7.628], [3.044, 5.837, 5.879], [2.291, 9.139, 8.194], [1.629, 5.885, 9.139], [9.976, 11.154, 3.603], [6.595, 6.336, 0.213]]}}, "run_times": ["a learned potential's quench at 0.5 K/ps in LAMMPS, 4 melts to a run, 4 runs (400 atoms): 4,987 to 5,058 s each on 4 vCPUs (AMD EPYC).", "a learned potential's quench of 6 small cells in LAMMPS (82 atoms): 274 s on 4 vCPUs (AMD EPYC).", "r²SCAN-D3 relaxation, 6 runs (77 to 83 atoms): 128 to 1,334 s each on 16 vCPUs (AMD EPYC, Intel Xeon).", "r²SCAN-D3 single point, 6 runs (77 to 83 atoms): 9 to 28 s each on 16 vCPUs (AMD EPYC, Intel Xeon).", "HSE06 single point, 6 runs (77 to 83 atoms): 30 to 166 s each on 16 vCPUs (AMD EPYC, Intel Xeon)."]}